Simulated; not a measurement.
{"material": "amorphous Sr₀.₆La₀.₄O₁.₂ on 4H-SiC", "family": "amorphous insulators on GaN and silicon carbide", "design": {"channel": "4H-SiC", "host": "Sr", "guest": "La", "share": 0.4, "nitrogen": 0}, "what": "one cell of amorphous Sr₀.₆La₀.₄O₁.₂", "formula": "La18Sr27O54", "method": "Quenched from the melt with the learned potential PET-MAD, which also gave the vibrations, and relaxed with its cell in r²SCAN (our DFT code). The gap with vibrations is from one snapshot, so its difference from the gap at rest is noisy. A gap is at Γ. It passes over one filled level for every 20 anions, and up to as many empty ones that are spread over fewer than ten atoms. The optical permittivity is from r²SCAN in VASP.", "check_against_measurements": {"summary": "Barriers for holes were compared with 18 photoemission values from three groups, mostly of simple oxides on GaN. A change of insulator within one group's values was 0.63 eV off, against 1.03 eV for predicting no change, but among the metal oxides alone it was hardly better than predicting no change. Barriers for electrons failed the same check (1.6 eV off, no better than no change), and oxynitrides, the interface's own dipole and the other properties are unchecked.", "properties": {"barrier for holes": {"bar": "missed, with an error in a change of 0.63 eV, where 0.5 was allowed and predicting no change gives 1.03", "least_change_taken_as_resolved": "0.65 eV"}}, "failed": {"barrier for electrons": "an error in a change of 1.63 eV, against a bar of 0.50 and 1.60 for predicting no change"}}, "known_limit": "Against 12 measured cases on GaN and SiC, ten of this method's conduction edges were within about 0.8 eV, as often high as low. MgO's was about 3 eV too low, and that of an oxide of Al and Ti 1.5 eV too high. So a change in the barrier for electrons between insulators was no better than predicting none.", "caveats": ["By our own rule, a cell is partly crystallised if its cations' strongest Bragg peak is over half a perfect crystal's. Glassy ones have 0.15 to 0.4 of it, and some lie between.", "The hybrid's gaps of these glasses can miss those of real films by about 2 eV either way. Silica's is 9.9 eV against a measured 8.9 (Afanas'ev and Stesmans, 2000), and MgO's barriers on GaN are 2.3 eV for holes and 0.1 for electrons, against a measured 1.2 and 2.8 (Supardan and colleagues, 2019)."], "quench_ps": 13.8, "partly_crystallised": false, "density_g_cm3": 4.958, "optical_permittivity_zz": 3.535, "gap_ev": {"r2scan": 2.935, "hse06": 3.854, "dielectric_dependent_pbe0": 4.849, "dielectric_dependent_pbe0_with_vibrations": 4.533}, "cations": {"La": {"anions_around": 5.722, "median_bond_angstrom": 2.42}, "Sr": {"anions_around": 5.148, "median_bond_angstrom": 2.511}}, "largest_force_left_ev_angstrom": 0.056, "structure_from_learned_potential": {"lattice_angstrom": [[12.469, 0.0, 0.0], [0.0, 12.469, 0.0], [0.0, 0.0, 12.469]], "sites_fractional": [["La", 0.147, 0.1909, 0.6508], ["O", 0.8308, 0.7147, 0.8062], ["O", 0.2327, 0.0352, 0.5825], ["Sr", 0.7602, 0.9053, 0.2174], ["La", 0.08, 0.898, 0.2106], ["Sr", 0.3243, 0.8563, 0.8966], ["Sr", 0.4093, 0.3968, 0.3104], ["La", 0.8669, 0.0726, 0.7322], ["O", 0.068, 0.7555, 0.5972], ["O", 0.2634, 0.2728, 0.5192], ["O", 0.1089, 0.7904, 0.8646], ["Sr", 0.0112, 0.391, 0.1611], ["O", 0.9768, 0.7574, 0.3136], ["Sr", 0.3418, 0.6636, 0.0888], ["O", 0.3025, 0.7611, 0.3767], ["Sr", 0.6337, 0.099, 0.4956], ["Sr", 0.8838, 0.591, 0.4095], ["O", 0.3358, 0.5422, 0.6534], ["La", 0.1429, 0.3855, 0.4303], ["Sr", 0.935, 0.1041, 0.4491], ["O", 0.4455, 0.5267, 0.1695], ["O", 0.739, 0.5565, 0.2876], ["Sr", 0.6513, 0.3502, 0.8397], ["O", 0.5463, 0.2018, 0.9282], ["Sr", 0.5204, 0.1281, 0.1026], ["La", 0.4732, 0.5855, 0.7861], ["Sr", 0.1933, 0.8653, 0.4913], ["O", 0.1456, 0.4344, 0.032], ["Sr", 0.8844, 0.6451, 0.1729], ["La", 0.8737, 0.3284, 0.643], ["La", 0.3837, 0.6213, 0.4919], ["O", 0.0265, 0.4963, 0.3189], ["Sr", 0.4167, 0.8811, 0.2752], ["O", 0.9916, 0.2298, 0.7543], ["La", 0.4694, 0.3903, 0.0411], ["La", 0.896, 0.8358, 0.9301], ["O", 0.0796, 0.5296, 0.8057], ["La", 0.3691, 0.1597, 0.8566], ["O", 0.2277, 0.0288, 0.8424], ["O", 0.5896, 0.4575, 0.6857], ["La", 0.6164, 0.0767, 0.8016], ["O", 0.5927, 0.8126, 0.3018], ["O", 0.8672, 0.4611, 0.0737], ["O", 0.0826, 0.9824, 0.3747], ["O", 0.2657, 0.2758, 0.759], ["Sr", 0.9324, 0.6072, 0.6955], ["Sr", 0.5999, 0.6537, 0.1955], ["Sr", 0.2443, 0.4333, 0.8591], ["O", 0.4408, 0.4192, 0.8588], ["O", 0.3449, 0.2329, 0.0296], ["Sr", 0.829, 0.105, 0.0161], ["Sr", 0.1995, 0.6634, 0.7163], ["Sr", 0.9713, 0.3626, 0.9056], ["O", 0.639, 0.4587, 0.0091], ["O", 0.5495, 0.6868, 0.5792], ["Sr", 0.6806, 0.7913, 0.7258], ["La", 0.6547, 0.5323, 0.5406], ["O", 0.2987, 0.8332, 0.683], ["O", 0.7879, 0.176, 0.5781], ["O", 0.7385, 0.747, 0.0872], ["O", 0.4982, 0.4741, 0.4602], ["O", 0.7729, 0.1917, 0.8454], ["O", 0.9411, 0.9475, 0.0947], ["O", 0.2688, 0.5149, 0.3925], ["O", 0.2192, 0.2838, 0.2897], ["O", 0.4733, 0.9751, 0.8548], ["Sr", 0.5995, 0.8559, 0.9883], ["O", 0.9368, 0.668, 0.9969], ["La", 0.643, 0.8299, 0.4733], ["La", 0.1944, 0.2244, 0.1232], ["O", 0.0187, 0.2686, 0.5216], ["La", 0.1075, 0.6289, 0.9711], ["O", 0.6095, 0.9547, 0.6218], ["La", 0.4096, 0.9807, 0.6271], ["O", 0.1607, 0.7276, 0.1325], ["O", 0.5447, 0.2952, 0.1901], ["O", 0.4814, 0.1553, 0.6829], ["Sr", 0.2623, 0.1143, 0.4014], ["O", 0.4347, 0.008, 0.4364], ["O", 0.7707, 0.9686, 0.4127], ["Sr", 0.7147, 0.3996, 0.1778], ["O", 0.8452, 0.485, 0.5586], ["O", 0.4346, 0.8234, 0.0848], ["O", 0.7462, 0.9418, 0.8477], ["O", 0.0103, 0.2155, 0.0505], ["Sr", 0.9301, 0.8482, 0.4856], ["O", 0.6002, 0.6904, 0.8692], ["O", 0.8284, 0.4515, 0.8053], ["La", 0.1142, 0.9161, 0.726], ["O", 0.9845, 0.0018, 0.6068], ["O", 0.9779, 0.9847, 0.8461], ["La", 0.7666, 0.5834, 0.9347], ["O", 0.6766, 0.0221, 0.0961], ["O", 0.7825, 0.7236, 0.5309], ["Sr", 0.4109, 0.3489, 0.6326], ["O", 0.1982, 0.0392, 0.1517], ["Sr", 0.0914, 0.0499, 0.9766], ["Sr", 0.1527, 0.6461, 0.3059], ["O", 0.31, 0.6388, 0.8956]]}, "structure_after_r2scan": {"lattice_angstrom": [[12.556, -0.42, -0.491], [-0.42, 12.217, -0.194], [-0.491, -0.194, 12.548]], "sites_fractional": [["La", 0.1327, 0.1767, 0.6272], ["O", 0.7752, 0.7417, 0.809], ["O", 0.2416, 0.0052, 0.5895], ["Sr", 0.7782, 0.9583, 0.2033], ["La", 0.07, 0.8984, 0.2355], ["Sr", 0.3454, 0.8333, 0.8915], ["Sr", 0.431, 0.4134, 0.2992], ["La", 0.8702, 0.1074, 0.7371], ["O", 0.0387, 0.7641, 0.6156], ["O", 0.2637, 0.2527, 0.5179], ["O", 0.0306, 0.7866, 0.858], ["Sr", 0.0835, 0.3682, 0.1641], ["O", 0.0089, 0.7595, 0.3455], ["Sr", 0.3617, 0.5902, 0.0337], ["O", 0.2924, 0.7733, 0.3697], ["Sr", 0.6203, 0.1334, 0.5764], ["Sr", 0.9136, 0.5814, 0.3971], ["O", 0.2937, 0.5117, 0.5953], ["La", 0.1813, 0.3993, 0.4352], ["Sr", 0.9119, 0.1313, 0.4436], ["O", 0.4939, 0.5025, 0.1459], ["O", 0.7883, 0.5184, 0.2533], ["Sr", 0.6499, 0.346, 0.7858], ["O", 0.5203, 0.1514, 0.9815], ["Sr", 0.5704, 0.104, 0.1648], ["La", 0.4269, 0.5844, 0.7666], ["Sr", 0.162, 0.8366, 0.4873], ["O", 0.181, 0.5072, 0.0627], ["Sr", 0.9057, 0.629, 0.1491], ["La", 0.9145, 0.3769, 0.6321], ["La", 0.3848, 0.645, 0.484], ["O", 0.0594, 0.494, 0.3193], ["Sr", 0.3803, 0.8737, 0.2364], ["O", 0.0068, 0.2576, 0.7522], ["La", 0.4877, 0.3506, 0.0223], ["La", 0.8734, 0.8427, 0.9515], ["O", 0.0507, 0.5114, 0.7916], ["La", 0.3662, 0.1276, 0.8446], ["O", 0.2307, 0.9842, 0.8624], ["O", 0.5484, 0.4892, 0.6759], ["La", 0.6354, 0.0752, 0.8721], ["O", 0.5835, 0.8976, 0.2352], ["O", 0.9133, 0.3477, 0.0782], ["O", 0.0649, 0.0101, 0.3901], ["O", 0.2628, 0.245, 0.7501], ["Sr", 0.9107, 0.6411, 0.7351], ["Sr", 0.6413, 0.6184, 0.253], ["Sr", 0.1981, 0.3644, 0.8791], ["O", 0.3967, 0.4503, 0.8818], ["O", 0.3166, 0.2479, 0.9802], ["Sr", 0.8957, 0.1489, 0.0393], ["Sr", 0.1694, 0.6249, 0.6825], ["Sr", 0.915, 0.3937, 0.8982], ["O", 0.6589, 0.4141, 0.9724], ["O", 0.5526, 0.7545, 0.5725], ["Sr", 0.6241, 0.8282, 0.7482], ["La", 0.6639, 0.5909, 0.5523], ["O", 0.3068, 0.7633, 0.6222], ["O", 0.8009, 0.2227, 0.5871], ["O", 0.7434, 0.714, 0.0818], ["O", 0.5438, 0.5512, 0.4124], ["O", 0.7819, 0.2069, 0.8681], ["O", 0.9429, 0.9562, 0.1117], ["O", 0.2996, 0.5273, 0.3571], ["O", 0.2317, 0.2856, 0.2882], ["O", 0.4724, 0.9506, 0.8012], ["Sr", 0.5843, 0.8099, 0.0448], ["O", 0.9046, 0.6007, 0.9613], ["La", 0.6266, 0.8739, 0.4238], ["La", 0.2757, 0.1857, 0.1443], ["O", 0.0313, 0.2972, 0.5162], ["La", 0.0971, 0.6382, 0.953], ["O", 0.6929, 0.0116, 0.7003], ["La", 0.403, 0.9309, 0.6183], ["O", 0.0778, 0.744, 0.1146], ["O", 0.4643, 0.2519, 0.1914], ["O", 0.5134, 0.1952, 0.7214], ["Sr", 0.2481, 0.1004, 0.3995], ["O", 0.4959, 0.9965, 0.4753], ["O", 0.7804, 0.9781, 0.4039], ["Sr", 0.7533, 0.3531, 0.1488], ["O", 0.8471, 0.5366, 0.5608], ["O", 0.3912, 0.7842, 0.0711], ["O", 0.7129, 0.947, 0.9825], ["O", 0.0995, 0.1865, 0.0675], ["Sr", 0.9076, 0.8536, 0.4819], ["O", 0.5418, 0.6959, 0.8789], ["O", 0.7935, 0.4739, 0.773], ["La", 0.0799, 0.9122, 0.7396], ["O", 0.9814, 0.0226, 0.6168], ["O", 0.9576, 0.9988, 0.8691], ["La", 0.7151, 0.591, 0.9179], ["O", 0.756, 0.1499, 0.1768], ["O", 0.7416, 0.7259, 0.4303], ["Sr", 0.3915, 0.3366, 0.6468], ["O", 0.243, 0.0031, 0.205], ["Sr", 0.1108, 0.0044, 0.0004], ["Sr", 0.177, 0.6329, 0.254], ["O", 0.267, 0.6521, 0.8565]]}, "run_times": ["r²SCAN and HSE06 on the channel's crystal in our DFT code (8 atoms): 8 s on 16 vCPUs (Intel Xeon).", "melt, quench and vibrations of the glass with PET-MAD, 6 runs (99 atoms): 1,492 to 2,119 s each on 4 vCPUs (AMD EPYC).", "r²SCAN relaxation of the glass in our DFT code, 6 runs (99 atoms): 334 to 785 s each on 16 vCPUs (AMD EPYC, Intel Xeon).", "levels of the glass in our DFT code, once with HSE06 and twice with dielectric-dependent PBE0, 6 runs (99 atoms): 349 to 978 s each on 16 vCPUs (AMD EPYC, Intel Xeon).", "melt and quench of the insulator on the channel with PET-MAD, 10 runs (268 atoms): 1,048 to 1,860 s each on 16 vCPUs (AMD EPYC).", "r²SCAN relaxation of the stack in our DFT code, 10 runs (364 atoms): 319 to 863 s each on 16 vCPUs (Intel Xeon)."]}